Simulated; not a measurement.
{"material": "amorphous SiO₂/largely crystalline HfO₂ with an oxide layer of 50% Nd and 50% P", "family": "dipole layers between amorphous silica and largely crystalline hafnia", "design": {"dopant": "Nd", "codopant": "P", "share": 50}, "added_cations_1e14_per_cm2": {"Nd": 3.63, "P": 3.63}, "method": "Learned potentials made this structure. NEP89 quenched the two films, and PET-MAD relaxed them, and then, with every mass set to 25 u, melted the middle of the stack at 5000 K, held it at 3200 K for 4.5 ps, cooled it to 1400 K in 9 ps and then to 100 K, and relaxed it. r²SCAN in our DFT code at 500 eV (PAW, Γ point, dipole correction) then relaxed it for up to 12 steps, towards 0.12 eV/Å. Atoms tagged 0 stayed where the potentials put them, and those tagged 2 moved as one body. The undoped stacks' and crystalline oxides' values were calculated beforehand in our DFT code, with the same PAW files. A threshold shift is the vacuum step of a blank, which is the same stack with a layer of HfO₂, less this stack's. The learned potential is poor for open 4f shells, so it melted La in place of Nd, and only the DFT relaxation tells the two apart. There Nd is trivalent, with its 4f electrons held in the core, so their levels are left out of the gap. In trials with P alone, no chain of bonds joined the silica to the hafnia in 3 of 16 cells. The shift of such a cell is that of two separate faces with the oxide between them, and not of a bonded gate stack.", "check_against_measurements": "This method missed its check: for six elements, differences between mean shifts were 0.32 V off, where 0.25 was allowed and predicting no change gives 0.44. That supports a large change's direction, and not its size. The other quantities are unchecked. No measured shift was compared for Nd. No measured shift was compared for P.", "limits": "There is no silicon channel, gate metal or fixed charge, and the layer was put at the interface by hand. The potentials have no explicit long-range electrostatics. PET-MAD's energies favour large dipoles more than r²SCAN's do, so it probably exaggerates differences between layers. The slab's free faces can set its gap. The melt's height is fixed by an assumed volume for each oxide, which the added thickness mostly repeats.", "note": "This is one small glass. Its step scatters from glass to glass by 0.6 to 1.2 V, depending on the layer, so only the mean of many is a prediction. A state's shares are as our DFT code divides it among the atoms, and another division would give other shares.", "caution": "Some of these results are doubtful; see the notes after them.", "zero_of_the_shifts": "The blank only adds HfO₂ to HfO₂, which should shift nothing, yet its vacuum step lies 0.26 ± 0.05 V from that of the stack with no layer, for an unknown cause. So the zero of these shifts is unsure by about that much, and those from the blank were mostly more negative than the measured ones.", "threshold_shift_of_all_cells_V": {"mean": -0.519, "standard_error": 0.081, "cells": 128, "mean_from_the_stack_with_no_layer": -0.254}, "r2SCAN": {"vacuum_step_hafnia_less_silica_eV": -2.102, "slab_gap_eV": 3.941, "highest_filled_state_shares": {"O": 0.96, "Si": 0.03, "Hf": 0.0, "P": 0.0, "Nd": 0.01}, "lowest_empty_state_shares": {"O": 0.41, "Si": 0.0, "Hf": 0.59, "P": 0.0, "Nd": 0.0}, "threshold_shift_V": 0.509, "largest_force_left_eV_per_angstrom": 0.168, "dopants": {"Nd": {"effective_coordination_number": 5.11, "oxygen_bond_angstrom": 2.37, "share_of_its_oxygens_on_Si": 0.15, "share_of_its_oxygens_on_Hf": 0.5}, "P": {"effective_coordination_number": 3.92, "oxygen_bond_angstrom": 1.532, "share_of_its_oxygens_on_Si": 0.07, "share_of_its_oxygens_on_Hf": 0.4}}, "Si_O_Si_bridges": 46, "oxygens_on_one_Si": 4, "O_O_bonds": 0}, "structure_from_the_learned_potentials": {"cell_angstrom": [10.5, 10.5, 30.0], "elements": "O O O Si O O Si O O Si Si Si O O Si Si O Si O Si O Si Si Si O O Si O Si O O O Si Si O O Si O O Si O O Si O O O O O O O O O O Si O Si Si O O Si O O O O O O O O Si O O O O O O O Hf Hf Hf Hf Hf Hf O Hf O Hf O O O O Hf O Hf O O O Hf O O Hf O O O O O O Hf Hf O O O O Hf Hf O O O O O O O O O O Hf O O O O O Hf Hf Hf Hf O Hf O Hf O O O O O Hf O O O P Nd O Nd O O O P O P Nd O Nd O P O O O O O O", "tags": "100100001000001110111101111100100010100001000010111100110001100001110101211222212111111212221122221122111111212121212111212221212211222212121221111111111111111111111111", "positions_angstrom": [[0.369, 9.719, 13.512], [1.394, 6.51, 7.494], [8.62, 4.161, 5.237], [0.5, 6.374, 10.984], [8.257, 10.079, 8.777], [5.277, 7.773, 5.709], [3.845, 8.242, 6.277], [9.301, 0.424, 6.675], [4.825, 8.748, 9.889], [4.896, 7.31, 8.987], [1.675, 0.043, 8.863], [8.517, 4.153, 8.365], [9.757, 8.275, 7.408], [2.667, 0.768, 7.826], [8.262, 9.836, 10.423], [7.147, 2.223, 11.069], [10.388, 4.349, 15.073], [6.628, 7.547, 6.563], [4.47, 6.168, 10.041], [4.381, 1.701, 11.639], [4.133, 2.087, 10.068], [7.369, 7.676, 12.403], [4.367, 3.67, 6.28], [3.711, 9.381, 10.9], [9.738, 9.524, 11.042], [10.072, 5.127, 11.441], [8.478, 4.927, 11.246], [0.491, 7.486, 12.134], [2.022, 5.938, 6.112], [6.277, 7.185, 8.13], [7.316, 8.63, 11.023], [3.202, 4.806, 6.145], [3.911, 0.792, 6.815], [8.727, 9.536, 7.326], [6.552, 2.593, 9.588], [3.847, 7.892, 7.881], [10.097, 8.802, 12.49], [3.892, 2.138, 5.857], [4.679, 3.568, 7.869], [0.535, 7.675, 8.215], [0.061, 2.708, 6.406], [8.074, 3.409, 11.674], [7.195, 4.681, 5.907], [7.486, 8.92, 6.495], [1.434, 8.998, 8.459], [0.747, 5.16, 5.395], [8.706, 8.242, 13.156], [3.81, 9.864, 6.034], [10.494, 7.023, 9.593], [7.843, 0.786, 11.021], [3.853, 5.473, 12.58], [3.466, 2.69, 12.563], [7.202, 4.192, 7.445], [10.064, 4.243, 6.057], [7.651, 6.107, 11.948], [3.424, 6.399, 11.306], [5.148, 2.332, 8.798], [7.341, 6.294, 5.846], [0.371, 0.977, 8.661], [3.615, 4.072, 13.427], [2.441, 10.248, 10.276], [2.702, 7.331, 5.522], [9.688, 4.899, 7.508], [8.979, 2.593, 8.482], [5.714, 4.137, 5.429], [2.008, 5.828, 10.796], [4.737, 4.057, 14.564], [8.19, 4.994, 9.665], [9.943, 1.676, 7.53], [3.295, 7.985, 11.704], [5.21, 1.019, 7.811], [4.297, 0.084, 11.848], [10.019, 0.857, 24.763], [6.599, 5.25, 21.155], [4.342, 7.872, 19.255], [1.27, 3.25, 22.747], [3.023, 4.668, 23.228], [1.27, 2.005, 24.335], [8.276, 7.25, 24.338], [6.621, 3.948, 19.381], [6.522, 4.669, 23.228], [8.168, 1.282, 20.824], [1.96, 8.888, 17.119], [8.245, 6.765, 20.941], [8.277, 5.691, 19.016], [2.91, 9.493, 18.784], [4.781, 10.424, 19.068], [8.281, 8.499, 22.756], [5.939, 3.248, 17.69], [1.272, 5.778, 22.948], [10.023, 9.914, 23.241], [1.274, 8.5, 22.755], [10.033, 4.184, 19.29], [0.933, 2.925, 19.652], [10.026, 8.546, 24.717], [3.021, 8.548, 24.711], [8.271, 2.003, 24.333], [3.02, 3.3, 24.703], [2.991, 5.818, 21.165], [1.536, 7.004, 17.53], [10.02, 3.299, 24.708], [4.771, 0.53, 22.944], [3.002, 10.266, 21.119], [8.663, 0.474, 19.069], [6.215, 2.35, 20.455], [1.794, 7.94, 19.473], [4.782, 0.94, 20.75], [8.364, 6.738, 17.288], [4.773, 5.782, 22.94], [3.045, 6.208, 16.624], [6.519, 3.299, 24.699], [6.436, 7.271, 17.016], [3.02, 9.916, 23.237], [4.851, 6.499, 20.65], [3.026, 6.105, 24.756], [6.628, 10.445, 21.185], [8.274, 0.526, 22.949], [10.048, 0.707, 21.272], [8.158, 5.255, 15.853], [4.869, 5.065, 19.308], [3.021, 0.86, 24.759], [6.657, 7.702, 20.195], [1.269, 0.528, 22.95], [4.769, 3.256, 22.744], [6.521, 9.917, 23.236], [8.487, 3.094, 19.889], [6.523, 6.106, 24.755], [1.549, 0.386, 18.988], [8.277, 3.25, 22.747], [8.274, 5.779, 22.944], [1.449, 1.261, 20.694], [6.015, 8.759, 18.403], [4.77, 2.005, 24.329], [4.774, 7.252, 24.334], [10.022, 6.104, 24.76], [10.023, 4.665, 23.232], [4.623, 9.109, 16.829], [1.273, 7.251, 24.339], [1.108, 5.55, 19.024], [6.524, 8.548, 24.708], [9.89, 7.736, 20.753], [4.772, 8.504, 22.752], [6.519, 0.859, 24.757], [1.106, 6.682, 20.838], [6.107, 7.637, 13.384], [9.543, 3.83, 17.338], [9.476, 10.359, 16.75], [8.43, 10.166, 17.792], [1.036, 10.387, 15.488], [5.437, 0.254, 15.036], [6.044, 2.401, 15.596], [5.889, 2.129, 12.098], [6.971, 10.413, 17.37], [3.352, 0.755, 16.344], [1.268, 3.503, 15.15], [0.982, 2.116, 14.69], [4.206, 10.152, 15.702], [3.037, 3.788, 18.561], [2.119, 4.3, 14.121], [4.723, 7.096, 15.149], [3.407, 9.261, 14.739], [9.069, 4.013, 15.894], [1.825, 3.594, 16.547], [8.308, 8.638, 18.249], [10.005, 5.186, 21.119], [3.338, 2.285, 20.344], [10.221, 7.002, 16.755], [8.37, 2.816, 15.332]]}, "structure_after_r2SCAN": {"cell_angstrom": [10.5, 10.5, 30.0], "elements": "O O O Si O O Si O O Si Si Si O O Si Si O Si O Si O Si Si Si O O Si O Si O O O Si Si O O Si O O Si O O Si O O O O O O O O O O Si O Si Si O O Si O O O O O O O O Si O O O O O O O Hf Hf Hf Hf Hf Hf O Hf O Hf O O O O Hf O Hf O O O Hf O O Hf O O O O O O Hf Hf O O O O Hf Hf O O O O O O O O O O Hf O O O O O Hf Hf Hf Hf O Hf O Hf O O O O O Hf O O O P Nd O Nd O O O P O P Nd O Nd O P O O O O O O", "tags": "100100001000001110111101111100100010100001000010111100110001100001110101211222212111111212221122221122111111212121212111212221212211222212121221111111111111111111111111", "positions_angstrom": [[0.443, 9.772, 13.336], [1.394, 6.51, 7.494], [8.62, 4.161, 5.237], [0.532, 6.338, 10.97], [8.257, 10.079, 8.777], [5.277, 7.773, 5.709], [3.845, 8.242, 6.277], [9.301, 0.424, 6.675], [4.829, 8.765, 9.877], [4.896, 7.31, 8.987], [1.675, 0.043, 8.863], [8.517, 4.153, 8.365], [9.757, 8.275, 7.408], [2.667, 0.768, 7.826], [8.267, 9.829, 10.394], [7.145, 2.205, 11.063], [10.125, 4.73, 14.493], [6.628, 7.547, 6.563], [4.493, 6.172, 10.036], [4.366, 1.765, 11.613], [4.114, 2.133, 10.048], [7.438, 7.662, 12.302], [4.367, 3.67, 6.28], [3.721, 9.413, 10.884], [9.759, 9.529, 10.968], [10.138, 5.051, 11.376], [8.537, 4.885, 11.226], [0.465, 7.449, 12.12], [2.022, 5.938, 6.112], [6.277, 7.185, 8.13], [7.379, 8.554, 10.907], [3.202, 4.806, 6.145], [3.911, 0.792, 6.815], [8.727, 9.536, 7.326], [6.557, 2.563, 9.58], [3.847, 7.892, 7.881], [10.119, 8.808, 12.408], [3.892, 2.138, 5.857], [4.679, 3.568, 7.869], [0.535, 7.675, 8.215], [0.061, 2.708, 6.406], [8.12, 3.366, 11.629], [7.195, 4.681, 5.907], [7.486, 8.92, 6.495], [1.434, 8.998, 8.459], [0.747, 5.16, 5.395], [8.714, 8.309, 13.107], [3.81, 9.864, 6.034], [10.521, 7.001, 9.59], [7.783, 0.736, 11.053], [3.981, 5.534, 12.558], [3.426, 2.762, 12.513], [7.202, 4.192, 7.445], [10.064, 4.243, 6.057], [7.771, 6.08, 11.972], [3.463, 6.433, 11.295], [5.148, 2.332, 8.798], [7.341, 6.294, 5.846], [0.371, 0.977, 8.661], [3.512, 4.166, 13.354], [2.432, 10.257, 10.277], [2.702, 7.331, 5.522], [9.688, 4.899, 7.508], [8.979, 2.593, 8.482], [5.714, 4.137, 5.429], [2.055, 5.824, 10.821], [4.431, 4.053, 14.654], [8.188, 4.997, 9.662], [9.943, 1.676, 7.53], [3.3, 8.013, 11.68], [5.21, 1.019, 7.811], [4.299, 0.147, 11.805], [10.168, 1.417, 24.108], [6.742, 5.734, 20.514], [4.484, 8.477, 18.819], [1.419, 3.81, 22.092], [3.171, 5.227, 22.574], [1.418, 2.565, 23.68], [8.424, 7.809, 23.683], [6.709, 4.425, 18.758], [6.67, 5.228, 22.573], [8.311, 1.818, 20.192], [2.001, 9.296, 16.531], [8.422, 7.218, 20.265], [8.397, 6.213, 18.355], [3.044, 9.938, 18.151], [4.886, 11.005, 18.41], [8.43, 9.059, 22.101], [5.715, 3.559, 17.288], [1.42, 6.338, 22.293], [10.171, 10.474, 22.586], [1.422, 9.059, 22.1], [10.149, 4.634, 18.536], [1.041, 3.397, 18.917], [10.174, 9.106, 24.063], [3.17, 9.108, 24.056], [8.42, 2.562, 23.678], [3.168, 3.86, 24.048], [3.148, 6.296, 20.54], [1.58, 7.429, 16.969], [10.169, 3.858, 24.054], [4.919, 1.089, 22.289], [3.144, 10.828, 20.47], [8.776, 1.022, 18.418], [6.374, 2.91, 19.954], [1.934, 8.384, 18.85], [4.89, 1.52, 20.09], [8.392, 7.272, 16.654], [4.922, 6.342, 22.285], [3.134, 6.438, 16.339], [6.667, 3.859, 24.044], [6.438, 7.798, 16.561], [3.168, 10.476, 22.582], [5.005, 6.994, 20.05], [3.175, 6.665, 24.102], [6.759, 10.962, 20.504], [8.422, 1.086, 22.294], [10.199, 1.219, 20.613], [7.994, 5.792, 15.282], [5.04, 5.655, 18.633], [3.169, 1.419, 24.104], [6.83, 8.198, 19.582], [1.418, 1.087, 22.295], [4.917, 3.816, 22.09], [6.669, 10.477, 22.582], [8.607, 3.618, 19.271], [6.671, 6.666, 24.101], [1.691, 0.86, 18.284], [8.426, 3.81, 22.092], [8.422, 6.339, 22.29], [1.596, 1.792, 19.958], [6.133, 9.329, 17.923], [4.918, 2.565, 23.674], [4.923, 7.812, 23.68], [10.17, 6.664, 24.106], [10.171, 5.225, 22.578], [4.586, 9.512, 16.407], [1.422, 7.81, 23.684], [1.211, 6.009, 18.434], [6.672, 9.108, 24.054], [10.056, 8.201, 20.127], [4.921, 9.064, 22.098], [6.667, 1.419, 24.102], [1.241, 7.106, 20.195], [6.121, 7.68, 13.179], [9.196, 4.176, 16.738], [9.52, 10.942, 16.078], [8.51, 10.729, 17.146], [1.109, 10.835, 15.062], [5.561, 0.336, 14.475], [5.962, 2.444, 15.288], [5.87, 2.209, 12.09], [7.037, 11.003, 16.768], [3.456, 1.09, 15.559], [0.98, 3.899, 14.751], [0.731, 2.485, 14.36], [4.269, 10.37, 15.095], [3.27, 4.356, 17.73], [1.948, 4.58, 13.744], [4.769, 7.395, 14.904], [3.492, 9.37, 14.256], [8.775, 4.47, 15.298], [1.439, 4.112, 16.174], [8.409, 9.202, 17.567], [10.125, 5.632, 20.444], [3.471, 2.841, 19.621], [10.281, 7.326, 16.192], [7.998, 3.345, 14.696]]}, "notes_on_the_results": {"known_limit": "Where our DFT code holds a lanthanide's 4f shell in the core, it uses pslibrary's PAW files with an added f projector. That projector was set by agreement with VASP, so a repeat in VASP isn't wholly independent. "}, "run_times": ["melt and quench of 2 cells with the learned potential PET-MAD, 64 runs (168 atoms): 2,090 to 5,038 s each on 4 vCPUs (AMD EPYC, Intel Xeon).", "r²SCAN relaxation in our DFT code, 128 runs (168 atoms): 156 to 801 s each on 16 vCPUs (AMD EPYC, Intel Xeon).", "HSE06 single point in our DFT code, 4 runs (168 atoms): 459 to 855 s each on 16 vCPUs (AMD EPYC, Intel Xeon)."]}